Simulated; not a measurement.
{"formula": "RuSbTe", "space_group": "Pmn2_1", "property": "lattice thermal conductivity", "of": {"temperature_K": 300}, "method": {"name": "harmonic phonons by finite displacements in r²SCAN", "program": "Our DFT code for the forces and phonopy 4.13 for the interpolation, with our own scripts for the force constants and sums", "known_error": "In our tests of r²SCAN, 11 of 136 crystals with a measured structure had an imaginary mode, and in 7 crystals whose lowest mode was at 20i to 73i cm⁻¹, VASP's lay within 9 cm⁻¹ of it."}, "notes": ["The electrons are smeared by 0.15 eV, which weakens any anomaly that comes from the Fermi surface.", "In a metal an imaginary mode can depend on the functional: in our test on a compound without moments, one of about 70i cm⁻¹ in r²SCAN was a real 75 in PBEsol.", "The k-points can move a metal's low modes far: in our tests a denser mesh raised one by half in one metal, and made a large imaginary one real in another.", "Wavevectors q are in the reciprocal axes of the conventional cell.", "The values leave out spin–orbit coupling."], "caution": "Some of these results are doubtful; see the notes after them.", "structure": {"cell": {"a": 3.675, "b": 6.573, "c": 5.613}, "sites": [["Ru", "2a", 0, 0.2466, 0], ["Sb", "2a", 0, 0.6041, 0.2054], ["Te", "2a", 0, 0.883, 0.802]], "relaxed_in": "r²SCAN", "starting_structure": "a calculated one from the Open Quantum Materials Database"}, "values": {"conductivity_W_per_m_K": null}, "ground_state": {"method": "r²SCAN", "program": "our DFT code", "energy_above_hull_meV_per_atom": 92, "magnetic_order": "none"}, "notes_on_the_results": {"notes": ["No conductivity was calculated, since the Boltzmann equation needs every phonon to be real.", "The imaginary modes weren't calculated again with more k-points, although too few can make one where the bands are steep.", "There are imaginary modes at 4 of the 8 wavevectors that were calculated. The lowest calculated mode is 202i cm⁻¹ at q = (1/2, 1/2, 0). It has 81% of its kinetic energy on Ru, and moves the atoms mostly along a. Ru moves furthest. So the crystal, as calculated, would distort at 0 K, unless zero-point motion prevents it. Heat can make such a structure stable, which harmonic phonons can't show.", "The remaining notes are on the crystal's structure and ground state.", "The crystal lies 92 meV per atom above another structure of this formula, one from our own calculations in space group P2_1/c.", "Another structure of this formula, one from the Materials Project in space group P2_1/c, lies 74 meV per atom below the crystal."]}, "run_times": {"this_property": ["Our DFT code, r²SCAN single point (6 atoms, 720 k-points): 16 s on 4 vCPUs (AMD EPYC).", "Our DFT code, r²SCAN single point, 53 runs: from 10 s (6 atoms, 720 k-points) to 2.2 min (12 atoms, 360 k-points) on 16 vCPUs, summing to 26 min.", "phonopy, phonon spectrum and thermal properties from given force constants (6 atoms): 2 s on 4 vCPUs (AMD EPYC).", "phonopy, phonon density of states from given force constants (6 atoms): 2 s on 4 vCPUs (AMD EPYC).", "Together these used 7.0 vCPU-hours."]}}